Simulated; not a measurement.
{"series": "XPS lines: one dangling bond's passivants (at H139, a dangling bond on Si, backed by three O) in a stack of SiO₂ on Si(001), by the passivant", "what_changes": "the passivant. The atom with the hole differs too, as each member says", "about": "These values are gathered from the members' own records, and the series may have further members that aren't given here. A pair of members is compared in the methods that have both. The methods disagree on it if two put it in opposite orders, each by more than any stated margin, and it's otherwise too close to tell if one is within that margin. Signs are counted likewise. A percentage is null where the mean size is within the margin. Agreement between methods doesn't show that they're right.", "quantities": [{"quantity": "the change that the defect makes in an atom's O 1s binding energy, in eV, with the defect in charge 0", "methods_and_checks": ["XPS binding energies by ΔSCF in VASP 6.6.1, with plane waves to 420 eV and PAW potentials, in the screened hybrid HSE06, the meta-GGA r²SCAN and the GGA PBEsol, each self-consistent. A binding energy is the total energy with one core electron taken from one atom, less the ground state's, with the atoms held. The valence electrons relax about the hole. The hole is spherical and has no spin, and the other core electrons are frozen, so there are no multiplets, spin–orbit splittings, satellites or widths. The structures were relaxed beforehand in our DFT code's HSE06. The runs have the one k-point (¼, ¼, ¼). The electron leaves the cell, and the hole's periodic images are removed by this study's own solution of Komsa and Pasquarello's model, with the layers' calculated optical permittivities. That leaves a lone hole at its nearest interface, with the thick layer on each side going on for ever, and with any layer of under 8.5 Å between them as it is. No layer has free carriers. The defect has the lowest form that a search found near its site, from starts that were built by rule or proposed by learned potentials. It's named as it was built, and its bonds show what it became. Only a few of the added and near atoms have a hole. Most near ones were picked for a bond to an added atom or for the largest change of their potential in our DFT code, so they aren't typical. Each charge has the spin that a search for lower electronic states found in our DFT code, and keeps it with the hole. Of the charges that stayed at the defect, those given are up to three that HSE06 has lowest as the Fermi level crosses the gap of Si, with the one at its top, and the neutral one of a bare O vacancy. None under −4 was tried, and those over +4 only for some impurities and added protons. The defect's own images are removed by that model too, with static permittivities, and its cell is lined up with the clean stack at the far atoms. Each binding energy is calculated as a difference from the same line in a gas, and put on an absolute scale by the measured O 1s at 539.9 eV in H₂O (as given in Huang, J. Chem. Theory Comput., 20, 7990, 2024). A shift uses no measured value. The valence edge of Si is its bulk's, at the layer's middle in the clean stack, in each functional's own bands, and a crystal's includes spin–orbit coupling. Its distance from this cell's last filled level is our DFT code's, with r²SCAN's for PBEsol. A measurement from the Fermi level is higher by that level's height over the edge. Against measurements, this study's HSE06 values (r²SCAN's at metals) were off on average by 0.32 eV (28.4%) in 55 shifts of atoms at interfaces or defects (with the right sign in 50 of the 51 of 0.3 eV or more), 0.33 eV (12.1%) in 16 shifts between layers (with the right sign in 16 of the 16 of 0.3 eV or more) and 0.42 eV (42% of a typical shift of 1 eV) in 38 lines counted from another element's or from a metal's Fermi level. Our marks are 25% with nine right signs in ten for each of the first two groups, and 0.5 eV for the third. By those, the first misses. Without GeO₂'s values, whose miss led us to change Ge's PAW file, the first group was 0.29 eV (26.6%) off, and the first misses. 49 more measured values have no calculated one. A measured peak's assignment to a bonding is itself often inferred, and some were measured on another shell, as Ga's and Ge's 3d. Of the shifts in the first two groups, O's 12 were 0.50 eV (32.1%) off. As a test of the frozen core, HSE06's shifts between gas molecules were set against all-electron ΔSCF in PySCF: O 1s was, on average over 15 shifts, 0.02 eV (1%) off. Each value is one atom's, in one small model, and atoms of one bonding differ by a few tenths of an eV in a glass. The core is frozen but for the hole."], "members": [{"member": "a dangling bond on Si, backed by three O, with Al in place of the Si (built at H139 and Si138), 3.2 Å into the amorphous SiO₂ from interface 1: O177, bonded to the added Al, with bonds to one Al and one Si", "HSE06": -0.43, "r²SCAN": -0.45, "PBEsol": -0.43}, {"member": "a dangling bond on Si, backed by three O, with Al in place of the Si (built at H139 and Si138), 3.2 Å into the amorphous SiO₂ from interface 1: O241, bonded to the added Al, with bonds to one Al and one Si", "HSE06": -0.34, "r²SCAN": -0.36, "PBEsol": -0.34}, {"member": "a dangling bond on Si, backed by three O, with As in place of the Si (built at H139 and Si138), 3.0 Å into the amorphous SiO₂ from interface 1: O176, bonded to the added As, with bonds to one As and one Si", "HSE06": -0.49, "r²SCAN": -0.49, "PBEsol": -0.48}, {"member": "a dangling bond on Si, backed by three O, with B in place of the Si (built at H139 and Si138), 3.3 Å into the amorphous SiO₂ from interface 1: O176, bonded to the added B, with bonds to one B and one Si", "HSE06": 0.34, "r²SCAN": 0.32, "PBEsol": 0.33}, {"member": "a dangling bond on Si, backed by three O, with B in place of the Si (built at H139 and Si138), 3.3 Å into the amorphous SiO₂ from interface 1: O177, bonded to the added B, with bonds to one B and one Si", "HSE06": 0.27, "r²SCAN": 0.25, "PBEsol": 0.25}, {"member": "a dangling bond on Si, backed by three O, with Br (built at H139), 2.9 Å into the amorphous SiO₂ from interface 1: O176, 2.3 Å from the defect's centre, with bonds to two Si", "HSE06": 0.3, "r²SCAN": 0.29, "PBEsol": 0.28}, {"member": "a dangling bond on Si, backed by three O, with CH₃ (built at H139), 2.8 Å into the amorphous SiO₂ from interface 1: O241, 2.7 Å from the defect's centre, with bonds to two Si", "HSE06": -0.2, "r²SCAN": -0.2, "PBEsol": -0.2}, {"member": "a dangling bond on Si, backed by three O, with Cl (built at H139), 2.9 Å into the amorphous SiO₂ from interface 1: O176, 2.2 Å from the defect's centre, with bonds to two Si", "HSE06": 0.32, "r²SCAN": 0.32, "PBEsol": 0.3}, {"member": "a dangling bond on Si, backed by three O, with F (built at H139), 2.9 Å into the amorphous SiO₂ from interface 1: O176, 2.0 Å from the defect's centre, with bonds to two Si", "HSE06": 0.4, "r²SCAN": 0.38, "PBEsol": 0.37}, {"member": "a dangling bond on Si, backed by three O, with NH₂ (built at H139), 2.7 Å into the amorphous SiO₂ from interface 1: O140, 3.2 Å from the defect's centre, with bonds to one H and one Si", "HSE06": -0.46, "r²SCAN": -0.45, "PBEsol": -0.44}, {"member": "a dangling bond on Si, backed by three O, with OH (built at H139), 2.6 Å into the amorphous SiO₂ from interface 1: O256, 3.1 Å from the defect's centre, with bonds to two Si", "HSE06": 0.16, "r²SCAN": 0.16, "PBEsol": 0.16}, {"member": "a dangling bond on Si, backed by three O, with P in place of the Si (built at H139 and Si138), 3.1 Å into the amorphous SiO₂ from interface 1: O177, bonded to the added P, with bonds to one P and one Si", "HSE06": 0.07, "r²SCAN": 0.08, "PBEsol": 0.08}, {"member": "a dangling bond on Si, backed by three O, with P in place of the Si (built at H139 and Si138), 3.1 Å into the amorphous SiO₂ from interface 1: O241, bonded to the added P, with bonds to one P and one Si", "HSE06": 0.01, "r²SCAN": 0.02, "PBEsol": 0.02}, {"member": "a dangling bond on Si, backed by three O, with SH (built at H139), 3.3 Å into the amorphous SiO₂ from interface 1: O176, 2.8 Å from the defect's centre, with bonds to two Si", "HSE06": 0.19, "r²SCAN": 0.19, "PBEsol": 0.18}, {"member": "a dangling bond on Si, backed by three O, with Sb in place of the Si (built at H139 and Si138), 3.0 Å into the amorphous SiO₂ from interface 1: O176, bonded to the added Sb, with bonds to one Sb and one Si", "HSE06": -0.87, "r²SCAN": -0.87, "PBEsol": -0.83}, {"member": "a dangling bond on Si, backed by three O, with Sb in place of the Si (built at H139 and Si138), 3.0 Å into the amorphous SiO₂ from interface 1: O241, bonded to the added Sb, with bonds to one Sb and one Si", "HSE06": -0.93, "r²SCAN": -0.93, "PBEsol": -0.9}], "agreement": {"margin": 0.1, "all methods": {"on_each_member's_sign": {"agree": 14, "disagree": 0, "too_close_to_tell": 2}, "on_each_pair's_order": {"agree": 98, "disagree": 0, "too_close_to_tell": 22}}, "r²SCAN against HSE06": {"on_each_member's_sign": {"agree": 14, "disagree": 0, "too_close_to_tell": 2}, "on_each_pair's_order": {"agree": 99, "disagree": 0, "too_close_to_tell": 21}, "mean_difference": -0.005, "mean_absolute_difference_as_percent_of_the_mean_size": 2.4, "mean_absolute_difference_in_changes_between_members_as_percent_of_their_mean_size": 2.6}, "PBEsol against HSE06": {"on_each_member's_sign": {"agree": 14, "disagree": 0, "too_close_to_tell": 2}, "on_each_pair's_order": {"agree": 98, "disagree": 0, "too_close_to_tell": 22}, "mean_difference": 0.000625, "mean_absolute_difference_as_percent_of_the_mean_size": 4.0, "mean_absolute_difference_in_changes_between_members_as_percent_of_their_mean_size": 4.4}}}, {"quantity": "the change that the defect makes in an atom's Si 2p binding energy, in eV, with the defect in charge 0", "methods_and_checks": ["XPS binding energies by ΔSCF in VASP 6.6.1, with plane waves to 420 eV and PAW potentials, in the screened hybrid HSE06, the meta-GGA r²SCAN and the GGA PBEsol, each self-consistent. A binding energy is the total energy with one core electron taken from one atom, less the ground state's, with the atoms held. The valence electrons relax about the hole. The hole is spherical and has no spin, and the other core electrons are frozen, so there are no multiplets, spin–orbit splittings, satellites or widths. The structures were relaxed beforehand in our DFT code's HSE06. The runs have the one k-point (¼, ¼, ¼). The electron leaves the cell, and the hole's periodic images are removed by this study's own solution of Komsa and Pasquarello's model, with the layers' calculated optical permittivities. That leaves a lone hole at its nearest interface, with the thick layer on each side going on for ever, and with any layer of under 8.5 Å between them as it is. No layer has free carriers. The defect has the lowest form that a search found near its site, from starts that were built by rule or proposed by learned potentials. It's named as it was built, and its bonds show what it became. Only a few of the added and near atoms have a hole. Most near ones were picked for a bond to an added atom or for the largest change of their potential in our DFT code, so they aren't typical. Each charge has the spin that a search for lower electronic states found in our DFT code, and keeps it with the hole. Of the charges that stayed at the defect, those given are up to three that HSE06 has lowest as the Fermi level crosses the gap of Si, with the one at its top, and the neutral one of a bare O vacancy. None under −4 was tried, and those over +4 only for some impurities and added protons. The defect's own images are removed by that model too, with static permittivities, and its cell is lined up with the clean stack at the far atoms. Each binding energy is calculated as a difference from the same line in a gas, and put on an absolute scale by the measured Si 2p at 107.3 eV in SiH₄ (as given in Ozaki, arXiv:1607.05544, 2016). A shift uses no measured value. The valence edge of Si is its bulk's, at the layer's middle in the clean stack, in each functional's own bands, and a crystal's includes spin–orbit coupling. Its distance from this cell's last filled level is our DFT code's, with r²SCAN's for PBEsol. A measurement from the Fermi level is higher by that level's height over the edge. Against measurements, this study's HSE06 values (r²SCAN's at metals) were off on average by 0.32 eV (28.4%) in 55 shifts of atoms at interfaces or defects (with the right sign in 50 of the 51 of 0.3 eV or more), 0.33 eV (12.1%) in 16 shifts between layers (with the right sign in 16 of the 16 of 0.3 eV or more) and 0.42 eV (42% of a typical shift of 1 eV) in 38 lines counted from another element's or from a metal's Fermi level. Our marks are 25% with nine right signs in ten for each of the first two groups, and 0.5 eV for the third. By those, the first misses. Without GeO₂'s values, whose miss led us to change Ge's PAW file, the first group was 0.29 eV (26.6%) off, and the first misses. 49 more measured values have no calculated one. A measured peak's assignment to a bonding is itself often inferred, and some were measured on another shell, as Ga's and Ge's 3d. Of the shifts in the first two groups, Si's 36 were 0.20 eV (10.8%) off. As a test of the frozen core, HSE06's shifts between gas molecules were set against all-electron ΔSCF in PySCF: Si 2p was, on average over 5 shifts, 0.26 eV (12%) too large. Each value is one atom's, in one small model, and atoms of one bonding differ by a few tenths of an eV in a glass. The core is frozen but for the hole."], "members": [{"member": "a dangling bond on Si, backed by three O, with Br (built at H139), 2.9 Å into the amorphous SiO₂ from interface 1: Si138, bonded to the added Br, with bonds to three O and one Br", "HSE06": 0.76, "r²SCAN": 0.75, "PBEsol": 0.69}, {"member": "a dangling bond on Si, backed by three O, with CH₃ (built at H139), 2.8 Å into the amorphous SiO₂ from interface 1: Si138, bonded to the added C, with bonds to three O and one C", "HSE06": -0.3, "r²SCAN": -0.29, "PBEsol": -0.28}, {"member": "a dangling bond on Si, backed by three O, with Cl (built at H139), 2.9 Å into the amorphous SiO₂ from interface 1: Si138, bonded to the added Cl, with bonds to three O and one Cl", "HSE06": 0.87, "r²SCAN": 0.86, "PBEsol": 0.79}, {"member": "a dangling bond on Si, backed by three O, with F (built at H139), 2.9 Å into the amorphous SiO₂ from interface 1: Si138, bonded to the added F, with bonds to three O and one F", "HSE06": 1.06, "r²SCAN": 1.04, "PBEsol": 0.97}, {"member": "a dangling bond on Si, backed by three O, with NH₂ (built at H139), 2.7 Å into the amorphous SiO₂ from interface 1: Si138, bonded to the added N, with bonds to three O and one N", "HSE06": 0.25, "r²SCAN": 0.26, "PBEsol": 0.24}, {"member": "a dangling bond on Si, backed by three O, with OH (built at H139), 2.6 Å into the amorphous SiO₂ from interface 1: Si138, bonded to the added O, with bonds to four O", "HSE06": 0.53, "r²SCAN": 0.52, "PBEsol": 0.48}, {"member": "a dangling bond on Si, backed by three O, with SH (built at H139), 3.3 Å into the amorphous SiO₂ from interface 1: Si138, bonded to the added S, with bonds to three O and one S", "HSE06": 0.42, "r²SCAN": 0.42, "PBEsol": 0.4}], "agreement": {"margin": 0.1, "all methods": {"on_each_member's_sign": {"agree": 7, "disagree": 0}, "on_each_pair's_order": {"agree": 19, "disagree": 0, "too_close_to_tell": 2}}, "r²SCAN against HSE06": {"on_each_member's_sign": {"agree": 7, "disagree": 0}, "on_each_pair's_order": {"agree": 20, "disagree": 0, "too_close_to_tell": 1}, "mean_difference": -0.00429, "mean_absolute_difference_as_percent_of_the_mean_size": 1.7, "mean_absolute_difference_in_changes_between_members_as_percent_of_their_mean_size": 2.5}, "PBEsol against HSE06": {"on_each_member's_sign": {"agree": 7, "disagree": 0}, "on_each_pair's_order": {"agree": 19, "disagree": 0, "too_close_to_tell": 2}, "mean_difference": -0.0429, "mean_absolute_difference_as_percent_of_the_mean_size": 8.1, "mean_absolute_difference_in_changes_between_members_as_percent_of_their_mean_size": 9.2}}}, {"quantity": "the change that the defect makes in an atom's O 1s binding energy, in eV, with the defect in charge −1", "methods_and_checks": ["XPS binding energies by ΔSCF in VASP 6.6.1, with plane waves to 420 eV and PAW potentials, in the screened hybrid HSE06, the meta-GGA r²SCAN and the GGA PBEsol, each self-consistent. A binding energy is the total energy with one core electron taken from one atom, less the ground state's, with the atoms held. The valence electrons relax about the hole. The hole is spherical and has no spin, and the other core electrons are frozen, so there are no multiplets, spin–orbit splittings, satellites or widths. The structures were relaxed beforehand in our DFT code's HSE06. The runs have the one k-point (¼, ¼, ¼). The electron leaves the cell, and the hole's periodic images are removed by this study's own solution of Komsa and Pasquarello's model, with the layers' calculated optical permittivities. That leaves a lone hole at its nearest interface, with the thick layer on each side going on for ever, and with any layer of under 8.5 Å between them as it is. No layer has free carriers. The defect has the lowest form that a search found near its site, from starts that were built by rule or proposed by learned potentials. It's named as it was built, and its bonds show what it became. Only a few of the added and near atoms have a hole. Most near ones were picked for a bond to an added atom or for the largest change of their potential in our DFT code, so they aren't typical. Each charge has the spin that a search for lower electronic states found in our DFT code, and keeps it with the hole. Of the charges that stayed at the defect, those given are up to three that HSE06 has lowest as the Fermi level crosses the gap of Si, with the one at its top, and the neutral one of a bare O vacancy. None under −4 was tried, and those over +4 only for some impurities and added protons. The defect's own images are removed by that model too, with static permittivities, and its cell is lined up with the clean stack at the far atoms. Each binding energy is calculated as a difference from the same line in a gas, and put on an absolute scale by the measured O 1s at 539.9 eV in H₂O (as given in Huang, J. Chem. Theory Comput., 20, 7990, 2024). A shift uses no measured value. The valence edge of Si is its bulk's, at the layer's middle in the clean stack, in each functional's own bands, and a crystal's includes spin–orbit coupling. Its distance from this cell's last filled level is our DFT code's, with r²SCAN's for PBEsol. A measurement from the Fermi level is higher by that level's height over the edge. Against measurements, this study's HSE06 values (r²SCAN's at metals) were off on average by 0.32 eV (28.4%) in 55 shifts of atoms at interfaces or defects (with the right sign in 50 of the 51 of 0.3 eV or more), 0.33 eV (12.1%) in 16 shifts between layers (with the right sign in 16 of the 16 of 0.3 eV or more) and 0.42 eV (42% of a typical shift of 1 eV) in 38 lines counted from another element's or from a metal's Fermi level. Our marks are 25% with nine right signs in ten for each of the first two groups, and 0.5 eV for the third. By those, the first misses. Without GeO₂'s values, whose miss led us to change Ge's PAW file, the first group was 0.29 eV (26.6%) off, and the first misses. 49 more measured values have no calculated one. A measured peak's assignment to a bonding is itself often inferred, and some were measured on another shell, as Ga's and Ge's 3d. Of the shifts in the first two groups, O's 12 were 0.50 eV (32.1%) off. As a test of the frozen core, HSE06's shifts between gas molecules were set against all-electron ΔSCF in PySCF: O 1s was, on average over 15 shifts, 0.02 eV (1%) off. Each value is one atom's, in one small model, and atoms of one bonding differ by a few tenths of an eV in a glass. The core is frozen but for the hole."], "members": [{"member": "a dangling bond on Si, backed by three O, with O (built at H139), 3.0 Å into the amorphous SiO₂ from interface 1: O140, 2.9 Å from the defect's centre, with bonds to one Si", "note": "With the defect in charge −1, the stack's own bond O140–H141 has broken.", "HSE06": -4.16, "r²SCAN": -4.08, "PBEsol": -3.86}, {"member": "a dangling bond on Si, backed by three O, with S (built at H139), 2.9 Å into the amorphous SiO₂ from interface 1: O140, 3.3 Å from the defect's centre, with bonds to one H and one Si", "HSE06": -1.69, "r²SCAN": -1.66, "PBEsol": -1.58}], "agreement": {"margin": 0.1, "all methods": {"on_each_member's_sign": {"agree": 2, "disagree": 0}, "on_each_pair's_order": {"agree": 1, "disagree": 0}}, "r²SCAN against HSE06": {"on_each_member's_sign": {"agree": 2, "disagree": 0}, "on_each_pair's_order": {"agree": 1, "disagree": 0}, "mean_difference": 0.055, "mean_absolute_difference_as_percent_of_the_mean_size": 1.9, "mean_absolute_difference_in_changes_between_members_as_percent_of_their_mean_size": 2.0}, "PBEsol against HSE06": {"on_each_member's_sign": {"agree": 2, "disagree": 0}, "on_each_pair's_order": {"agree": 1, "disagree": 0}, "mean_difference": 0.205, "mean_absolute_difference_as_percent_of_the_mean_size": 7.0, "mean_absolute_difference_in_changes_between_members_as_percent_of_their_mean_size": 7.7}}}, {"quantity": "the change that the defect makes in an atom's Si 2p binding energy, in eV, with the defect in charge −1", "methods_and_checks": ["XPS binding energies by ΔSCF in VASP 6.6.1, with plane waves to 420 eV and PAW potentials, in the screened hybrid HSE06, the meta-GGA r²SCAN and the GGA PBEsol, each self-consistent. A binding energy is the total energy with one core electron taken from one atom, less the ground state's, with the atoms held. The valence electrons relax about the hole. The hole is spherical and has no spin, and the other core electrons are frozen, so there are no multiplets, spin–orbit splittings, satellites or widths. The structures were relaxed beforehand in our DFT code's HSE06. The runs have the one k-point (¼, ¼, ¼). The electron leaves the cell, and the hole's periodic images are removed by this study's own solution of Komsa and Pasquarello's model, with the layers' calculated optical permittivities. That leaves a lone hole at its nearest interface, with the thick layer on each side going on for ever, and with any layer of under 8.5 Å between them as it is. No layer has free carriers. The defect has the lowest form that a search found near its site, from starts that were built by rule or proposed by learned potentials. It's named as it was built, and its bonds show what it became. Only a few of the added and near atoms have a hole. Most near ones were picked for a bond to an added atom or for the largest change of their potential in our DFT code, so they aren't typical. Each charge has the spin that a search for lower electronic states found in our DFT code, and keeps it with the hole. Of the charges that stayed at the defect, those given are up to three that HSE06 has lowest as the Fermi level crosses the gap of Si, with the one at its top, and the neutral one of a bare O vacancy. None under −4 was tried, and those over +4 only for some impurities and added protons. The defect's own images are removed by that model too, with static permittivities, and its cell is lined up with the clean stack at the far atoms. Each binding energy is calculated as a difference from the same line in a gas, and put on an absolute scale by the measured Si 2p at 107.3 eV in SiH₄ (as given in Ozaki, arXiv:1607.05544, 2016). A shift uses no measured value. The valence edge of Si is its bulk's, at the layer's middle in the clean stack, in each functional's own bands, and a crystal's includes spin–orbit coupling. Its distance from this cell's last filled level is our DFT code's, with r²SCAN's for PBEsol. A measurement from the Fermi level is higher by that level's height over the edge. Against measurements, this study's HSE06 values (r²SCAN's at metals) were off on average by 0.32 eV (28.4%) in 55 shifts of atoms at interfaces or defects (with the right sign in 50 of the 51 of 0.3 eV or more), 0.33 eV (12.1%) in 16 shifts between layers (with the right sign in 16 of the 16 of 0.3 eV or more) and 0.42 eV (42% of a typical shift of 1 eV) in 38 lines counted from another element's or from a metal's Fermi level. Our marks are 25% with nine right signs in ten for each of the first two groups, and 0.5 eV for the third. By those, the first misses. Without GeO₂'s values, whose miss led us to change Ge's PAW file, the first group was 0.29 eV (26.6%) off, and the first misses. 49 more measured values have no calculated one. A measured peak's assignment to a bonding is itself often inferred, and some were measured on another shell, as Ga's and Ge's 3d. Of the shifts in the first two groups, Si's 36 were 0.20 eV (10.8%) off. As a test of the frozen core, HSE06's shifts between gas molecules were set against all-electron ΔSCF in PySCF: Si 2p was, on average over 5 shifts, 0.26 eV (12%) too large. Each value is one atom's, in one small model, and atoms of one bonding differ by a few tenths of an eV in a glass. The core is frozen but for the hole."], "members": [{"member": "a dangling bond on Si, backed by three O, with O (built at H139), 3.0 Å into the amorphous SiO₂ from interface 1: Si138, bonded to the added O, with bonds to four O", "note": "With the defect in charge −1, the stack's own bond O140–H141 has broken.", "HSE06": -0.81, "r²SCAN": -0.81, "PBEsol": -0.79}, {"member": "a dangling bond on Si, backed by three O, with S (built at H139), 2.9 Å into the amorphous SiO₂ from interface 1: Si138, bonded to the added S, with bonds to three O and one S", "HSE06": -1.54, "r²SCAN": -1.51, "PBEsol": -1.46}], "agreement": {"margin": 0.1, "all methods": {"on_each_member's_sign": {"agree": 2, "disagree": 0}, "on_each_pair's_order": {"agree": 1, "disagree": 0}}, "r²SCAN against HSE06": {"on_each_member's_sign": {"agree": 2, "disagree": 0}, "on_each_pair's_order": {"agree": 1, "disagree": 0}, "mean_difference": 0.015, "mean_absolute_difference_as_percent_of_the_mean_size": 1.3, "mean_absolute_difference_in_changes_between_members_as_percent_of_their_mean_size": 4.1}, "PBEsol against HSE06": {"on_each_member's_sign": {"agree": 2, "disagree": 0}, "on_each_pair's_order": {"agree": 1, "disagree": 0}, "mean_difference": 0.05, "mean_absolute_difference_as_percent_of_the_mean_size": 4.3, "mean_absolute_difference_in_changes_between_members_as_percent_of_their_mean_size": 8.2}}}]}